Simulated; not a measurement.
{"formula": "BeH2", "space_group": "Ibam", "property": "relaxed structure and ground state", "method": {"name": "SCAN", "program": "VASP 6.6.1", "in_general": "The crystal is relaxed with density functional theory in VASP, a plane-wave PAW code, using SCAN, a meta-GGA functional, with spin. DFT starts from a learned potential's guess (PET-MAD or PET-OMat) where that lies near the starting structure, and from the starting structure too where the guess goes far. A few collinear magnetic orders are tried wherever a moment survives, and the relaxation keeps the starting symmetry unless such an order lowers it. All this is at 0 K, for perfectly ordered crystals, without zero-point energy, spin–orbit coupling, a Hubbard U or long-range dispersion forces. VASP gives the energies, forces and stresses, and our own optimiser moves the atoms and the cell, with the stress corrected for the finite cutoff."}, "values": {"volume_Å3_per_atom": 7.72, "density_g_per_cm3": 0.79, "formation_energy_eV_per_atom": -0.117, "band_gap_eV": 5.97, "least_direct_gap_eV": 5.97, "magnetic_order": "none"}, "structure": {"cell": {"a": 4.089, "b": 8.928, "c": 7.61}, "sites": [["Be", "4a", 0, 0, 0.25], ["Be", "8j", 0.1228, 0.168, 0], ["H", "8j", 0.2229, 0.811, 0], ["H", "16k", 0.2265, 0.0881, 0.1519]], "relaxed_in": "SCAN", "starting_structure": "a measured one from the Crystallography Open Database", "before_relaxation": {"space_group": "Ibam", "cell": {"a": 4.16, "b": 9.082, "c": 7.707}, "sites": [["Be", "4a", 0, 0, 0.25], ["Be", "8j", 0.1253, 0.1699, 0], ["H", "8j", 0.2177, 0.8055, 0], ["H", "16k", 0.1949, 0.0895, 0.1515]]}}, "measured": ["Measured at an unlisted temperature: a = 4.160 Å, b = 9.082 Å and c = 7.707 Å (Smith et al., Solid State Communications 67, 491, 1988; COD 1540992). The relaxed volume is 4.6% smaller. In the measured cell, the relaxed fractional coordinates put every atom but H within 0.02 Å of its measured place, and every H within 0.14 Å. A measured place of H is often rough, above all where it was found with X-rays, which hardly see H and put it too near the atom that it is bonded to."], "notes_on_the_results": {"notes": ["Relaxed BeH₂: space group Ibam, 18 atoms in the primitive cell, 7.72 Å³ per atom, 0.79 g/cm³", "Neighbours: Be1 has 4 H at 1.43 Å [BeH₄ tetrahedron, angles 99 to 117°]. Be2 has 4 H (3 at 1.42 and 1 at 1.43 Å) [BeH₄ tetrahedron]. H1 has 2 Be at 1.42 and 1.43 Å (124° apart). H2 has 2 Be at 1.42 and 1.43 Å (121° apart). The shortest Be–Be distance is 2.47 Å.", "Formation energy: −0.117 eV per atom, from hcp Be (space group P6_3/mmc) and H₂ molecules.", "Magnetism: no moments survive from a start with parallel spins.", "Band gap (SCAN): 5.97 eV, direct, at the zone-boundary point k = (0, 1, 0). Here k is in the reciprocal axes of the conventional cell."]}, "run_times": {"this_calculation": ["VASP, SCAN single point, 2 runs (18 atoms): 1.7 min (144 k-points) and 1.9 min (45 k-points, spin-polarised, light settings) on 4 vCPUs (Intel Xeon).", "The learned potential PET-OMat, finite-difference Hessian to precondition DFT's relaxation (18 atoms): 10 s on 4 vCPUs (AMD EPYC).", "VASP, SCAN relaxation (18 atoms, 45 k-points, 3 steps): 2.5 min on 4 vCPUs (Intel Xeon).", "VASP, SCAN single point with band energies (18 atoms, 81 k-points, bands at 113 k-points): 6.1 min on 4 vCPUs (Intel Xeon).", "Together these used 50 vCPU-minutes."]}}